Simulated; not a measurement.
{"formula": "ZnS", "space_group": "P3m1", "property": "lattice thermal conductivity", "of": {"temperature_K": 600}, "method": {"name": "the phonons' Boltzmann equation with three-phonon, four-phonon and isotope scattering, and wave-like tunnelling between branches, on forces from r²SCAN", "program": "The DFT code, phono3py 4.13 and FourPhonon 1.3, with our own scripts for the force constants", "known_error": "In our test of r²SCAN near 300 K on 7 crystals with such strongly damped phonons, it was typically a factor of 1.4 from the measured value, and mostly too low."}, "notes": ["The conductivity is a mean over directions, for the perfect lattice as it is at 0 K, whether or not that survives to this temperature.", "The force constants were fitted to the forces in 50 randomly displaced supercells, with Born charges found by perturbation theory with r²SCAN.", "The strongest bonds set the cubic forces' share, which says little of a loosely held atom.", "The carriers' medians are weighted by the heat that each mode carries, and that of the free path needn't be the product of the other two. These medians follow whichever modes still carry the heat, so more scattering can raise them.", "Branches are counted from the lowest at each wavevector.", "The phonons' mesh has 243 wavevectors, and a listed mode's share of the heat is that of all its equivalent wavevectors together. The modes nearest Γ also stand for the longer waves that the mesh misses, so their shares, and those of the lowest frequencies, depend on the mesh. The four-phonon rates are sampled at random, so the lifetime and share of a mode that is scattered mostly that way can be far off.", "Tunnelling between branches is in the conductivity, and is left out of the shares of the heat and of the medians.", "Wavevectors q are in the reciprocal axes of the conventional cell.", "The remaining notes are on the crystal's structure and ground state.", "The gap in r²SCAN is typically 20 to 30% too narrow, by our tests."], "caution": "Some of these results are doubtful; see the notes after them.", "values": {"conductivity_W_per_m_K": 11, "conductivity_by_axis_W_per_m_K": null, "isotopically_pure_conductivity_W_per_m_K": 12, "conductivity_in_100_nm_grains_W_per_m_K": 5.7, "frequency_below_which_heat_is_carried_in_100_nm_grains_cm-1": {"50%": 69, "90%": 138}, "percent_of_heat_by_the_lowest_three_branches_in_100_nm_grains": 18, "lattice_thermal_diffusivity_mm2_per_s": 5.4, "isochoric_heat_capacity_MJ_per_m3_K": 2.06, "heat_carriers": {"median_free_path_nm": 110, "median_speed_km_per_s": 2.5, "median_lifetime_ps": 39, "percent_of_heat_capacity_that_carries_half_the_heat": 1.0}, "frequency_below_which_heat_is_carried_cm-1": {"50%": 61, "90%": 117}, "percent_of_heat_by_frequency_cm-1": {"0 to 40": 30, "40 to 60": 17, "60 to 80": 33, "80 to 100": 7, "100 to 120": 4, "120 to 140": 4, "over 140": 5}, "percent_of_heat_by_branch": {"1": 9, "2": 11, "3": 6, "4": 7, "5": 6, "6": 4, "7 to 84": 56}, "modes_that_carry_the_most_heat": [{"branch": 13, "at": "q = (1/9, 0, 0)", "equivalent_wavevectors": 6, "frequency_cm-1": 62, "speed_km_per_s": 4.6, "lifetime_ps": 34, "percent_of_heat": 3.6}, {"branch": 11, "at": "q = (1/9, 0, 1/3)", "equivalent_wavevectors": 6, "frequency_cm-1": 62, "speed_km_per_s": 3.9, "lifetime_ps": 46, "percent_of_heat": 3.3}, {"branch": 11, "at": "q = (0, 1/9, 1/3)", "equivalent_wavevectors": 6, "frequency_cm-1": 62, "speed_km_per_s": 3.7, "lifetime_ps": 44, "percent_of_heat": 2.8}, {"branch": 2, "at": "q = (1/9, 0, 0)", "equivalent_wavevectors": 6, "frequency_cm-1": 31, "speed_km_per_s": 2.5, "lifetime_ps": 94, "percent_of_heat": 2.8}, {"branch": 2, "at": "q = (0, 1/9, 1/3)", "equivalent_wavevectors": 6, "frequency_cm-1": 32, "speed_km_per_s": 2.5, "lifetime_ps": 90, "percent_of_heat": 2.5}, {"branch": 2, "at": "q = (1/9, 0, 1/3)", "equivalent_wavevectors": 6, "frequency_cm-1": 32, "speed_km_per_s": 2.5, "lifetime_ps": 87, "percent_of_heat": 2.4}, {"branch": 1, "at": "q = (1/9, 0, 1/3)", "equivalent_wavevectors": 6, "frequency_cm-1": 31, "speed_km_per_s": 2.6, "lifetime_ps": 76, "percent_of_heat": 2.3}, {"branch": 8, "at": "q = (0, 0, 1/3)", "equivalent_wavevectors": 2, "frequency_cm-1": 30, "speed_km_per_s": 5.9, "lifetime_ps": 99, "percent_of_heat": 2.2}], "heat_capacity_weighted_anharmonic_linewidth_percent_of_frequency": 4.1, "cubic_forces_at_classical_thermal_displacements_percent_of_harmonic": 28, "four_phonon_percent_of_heat_carrying_phonons_scattering": 30, "tunnelling_percent_of_conductivity": 4}, "structure": {"cell": {"a": 3.809, "c": 43.622}, "sites": [["Zn", "1a", 0, 0, 0], ["Zn", "1a", 0, 0, 0.143], ["Zn", "1a", 0, 0, 0.2861], ["Zn", "1a", 0, 0, 0.5003], ["Zn", "1a", 0, 0, 0.7144], ["Zn", "1b", "1/3", "2/3", 0.0714], ["Zn", "1b", "1/3", "2/3", 0.2145], ["Zn", "1b", "1/3", "2/3", 0.3575], ["Zn", "1b", "1/3", "2/3", 0.6431], ["Zn", "1b", "1/3", "2/3", 0.8572], ["Zn", "1c", "2/3", "1/3", 0.4289], ["Zn", "1c", "2/3", "1/3", 0.5718], ["Zn", "1c", "2/3", "1/3", 0.7858], ["Zn", "1c", "2/3", "1/3", 0.9287], ["S", "1a", 0, 0, 0.0535], ["S", "1a", 0, 0, 0.1966], ["S", "1a", 0, 0, 0.3397], ["S", "1a", 0, 0, 0.5539], ["S", "1a", 0, 0, 0.7679], ["S", "1b", "1/3", "2/3", 0.125], ["S", "1b", "1/3", "2/3", 0.2681], ["S", "1b", "1/3", "2/3", 0.411], ["S", "1b", "1/3", "2/3", 0.6966], ["S", "1b", "1/3", "2/3", 0.9108], ["S", "1c", "2/3", "1/3", 0.4823], ["S", "1c", "2/3", "1/3", 0.6253], ["S", "1c", "2/3", "1/3", 0.8393], ["S", "1c", "2/3", "1/3", 0.9822]], "relaxed_in": "r²SCAN", "starting_structure": "a calculated one from the Materials Project"}, "ground_state": {"method": "r²SCAN", "program": "dft", "energy_above_hull_meV_per_atom": 0, "magnetic_order": "none"}, "notes_on_the_results": {"notes": ["The values by direction aren't settled, since the mesh of phonons is too coarse for them.", "The conductivity would be 51% higher without four-phonon scattering, and 1% lower in the relaxation-time approximation.", "The grains' walls are taken to scatter every phonon. The conductivity in grains includes 0.47 W/(m K) of tunnelling, which was calculated again with the walls' scattering added to the modes' widths.", "Tunnelling isn't calculated again for the mean values without four-phonon scattering and with one isotope of each element, but is held at 0.47 W/(m K).", "By the fitted force constants, the lowest optical mode at Γ is 20 cm⁻¹, moving the atoms mostly perpendicular to c, with 68% of its kinetic energy on Zn and 32% on S; and the lowest mode of the waves that double the cell, at A, is 10 cm⁻¹, moving the atoms mostly perpendicular to c, with 67% of its kinetic energy on Zn and 33% on S. Under 40 cm⁻¹ the fit can be off by tens of cm⁻¹, and can hide a weak instability. A mode can be low because its atoms are heavy, so these shares needn't show which atom is held most loosely.", "At 600 K its phonons are strongly damped. Heat then also shifts their frequencies, which is left out, and can change the value by a third or more.", "In its harmonic spectrum, by frozen waves, a mode at Γ or on the zone's boundary is too soft, beside the calculation's noise, to be sure of its frequency or that it's real."]}, "run_times": {"this_property": ["Drawing of randomly displaced supercells: 2 s on 4 vCPUs (Intel Xeon).", "r²SCAN single point, 54 runs: from 22 s (84 atoms, 9 k-points) to 94 s (140 atoms, 12 k-points) on 16 vCPUs (AMD EPYC), summing to 34 min.", "r²SCAN DFPT permittivity and Born charges with their ground state (28 atoms, 49 k-points, further k-points of its own for the field's response): 99 s on 16 vCPUs (AMD EPYC).", "phono3py and FourPhonon, phonon Boltzmann transport with three-phonon scattering and randomly sampled four-phonon processes, after a fit of force constants to given forces (28 atoms, 243 three-phonon q-points): 12 min on 16 vCPUs (AMD EPYC).", "Together these used 13 vCPU-hours."]}}